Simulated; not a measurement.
{"formula": "Cs5Au4I", "space_group": "P4/mmm", "property": "Bader charges", "method": {"name": "r²SCAN, with Bader's analysis of the density", "program": "our DFT code", "known_error": "In our tests on over 100 crystals, our DFT code's and VASP's mean charges of an element differed by 0.01 e in the median, and by about 0.3 e at most, in perchlorates, where our DFT code's match a calculation with all the electrons."}, "notes": ["A Bader charge is not an oxidation state: in a salt it's usually smaller, and in an alloy it also counts how the atoms share the space.", "Our own script averages the atoms' charges, and gives any maximum of the density on a bond between two like atoms of a non-metal or metalloid to those atoms.", "The values leave out spin–orbit coupling.", "The remaining notes are on the crystal's structure and ground state.", "In an intermetallic compound, boride, carbide or silicide of a transition metal, the gap in r²SCAN can be too wide as well as too narrow."], "values": {"mean_charges_e": {"Cs": 0.78, "Au": -0.78, "I": -0.8}, "mean_basin_volumes_Å3": {"Cs": 37.0, "Au": 43.6, "I": 51.8}}, "structure": {"cell": {"a": 4.361, "c": 21.632}, "sites": [["Cs", "1a", 0, 0, 0], ["Cs", "2g", 0, 0, 0.1942], ["Cs", "2g", 0, 0, 0.3902], ["Au", "2h", 0.5, 0.5, 0.0972], ["Au", "2h", 0.5, 0.5, 0.2903], ["I", "1d", 0.5, 0.5, 0.5]], "relaxed_in": "r²SCAN", "starting_structure": "a calculated one from the Alexandria database"}, "ground_state": {"method": "r²SCAN", "program": "our DFT code", "energy_above_hull_meV_per_atom": 13, "magnetic_order": "none"}, "run_times": {"this_property": ["Our DFT code, r²SCAN single point with Bader charges (10 atoms, 98 k-points): 11 s on 4 vCPUs (AMD EPYC)."]}}